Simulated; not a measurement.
{"formula": "CsEuPSe4", "space_group": "P2_1/m", "property": "Bader charges", "method": {"name": "r²SCAN+rVV10, with Bader's analysis of the density", "program": "our DFT code", "known_error": "In our tests on over 100 crystals, our DFT code's and VASP's mean charges of an element differed by 0.01 e in the median, and by about 0.3 e at most, in perchlorates, where our DFT code's match a calculation with all the electrons."}, "notes": ["A Bader charge is not an oxidation state: in a salt it's usually smaller, and in an alloy it also counts how the atoms share the space.", "Our own script averages the atoms' charges, and gives any maximum of the density on a bond between two like atoms of a non-metal or metalloid to those atoms.", "The remaining notes are on the crystal's structure and ground state.", "r²SCAN can make the volume of a compound of divalent Eu 5% too small.", "r²SCAN puts europium's filled 4f states too high, so the real gap may be much wider than r²SCAN's.", "r²SCAN+rVV10 can choose the wrong magnetic order, or give one to a crystal that really has none."], "caution": "The crystal's structure or ground state is in some doubt; see the notes after the results.", "structure": {"cell": {"a": 6.601, "b": 7.06, "c": 9.856, "beta": 110.82}, "sites": [["Cs", "2e", 0.2116, 0.25, 0.422], ["Eu", "2e", 0.2795, 0.25, 0.9608], ["P", "2e", 0.6815, 0.25, 0.812], ["Se", "2e", 0.8744, 0.25, 0.0471], ["Se", "2e", 0.8841, 0.25, 0.6772], ["Se", "4f", 0.4691, 0.5033, 0.7709]], "relaxed_in": "r²SCAN+rVV10", "starting_structure": "a calculated one from the Open Quantum Materials Database"}, "values": {"mean_charges_e": {"Cs": 0.81, "Eu": 1.5, "P": 0.52, "Se": -0.71}, "mean_basin_volumes_Å3": {"Cs": 38.7, "Eu": 20.8, "P": 14.3, "Se": 35.2}}, "ground_state": {"method": "r²SCAN+rVV10", "program": "our DFT code", "energy_above_hull_meV_per_atom": 0, "magnetic_order": "antiferromagnetic", "kind_of_order_is_decided_in_this_method": false}, "notes_on_the_results": {"notes": ["The remaining notes are on the crystal's structure and ground state.", "The magnetic order is undecided, since the lowest states are too close to rank with confidence."]}, "run_times": {"this_property": ["Our DFT code, r²SCAN+rVV10 single point with Bader charges (28 atoms, 120 k-points, spin-polarised): 4.2 min on 16 vCPUs (Intel Xeon)."]}}